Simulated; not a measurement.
{"material": "Mo(110) on Sc-ended ScB₂(11−21) (aluminium diboride structure)", "family": "metal films on borides", "design": {"metal": "Mo(110)", "substrate": "ScB2(11-21):Sc"}, "interface": "Mo(110) on Sc-ended ScB₂(11−21) (aluminium diboride structure)", "metal_structure": "bcc", "model": "A clean film on a clean face, at 0 K. It is strained to a common cell with at least six of its atoms to a layer, and never to a smaller one or a multiple of that, even where the two lattices match, so it usually meets the face at many different sites. The work of adhesion is the work to part them, or twice the metal's surface energy if that is less. The contact angle follows from it by the Young–Dupré equation.", "method": "r²SCAN+rVV10 with PAW at 450 eV, in the DFT code. The learned potential PET-MAD searched for the face's reconstruction and the film's placing, and DFT relaxed the lowest that it found, with the ceramic's lower half held and the film's outer layers rigid. There is no dipole correction. Each material's crystal and surface energy, and an insulator's band edges, were calculated once beforehand, and aren't among this design's timed runs.", "check_against_measurements": {"summary": "The work of adhesion was compared with published wetting, mostly read at second hand (Samsonov 1973, Passerone 2006 and 2007, and others). Nearly all is of liquid drops, whose works were divided by 0.78, the median ratio of the liquids' measured tensions to the calculated surface energies. On 18 pairs, changes were 1.21 J/m² off, against 1.36 for predicting none. All 18 were calculated to wet fully, though 13 were measured at over 90°, perhaps on oxidised faces. Each value is then twice the metal's surface energy, whatever the substrate. With one disputed pair, Cu on TiB₂, the method is no better than predicting no change. The height is unchecked. Those pairs are all on TiB₂, ZrB₂ and HfB₂, so the other borides are unchecked, as are films of Sb, Bi and compounds.", "properties": {"work of adhesion": {"bar": "missed, with an error in a change of 1.21 J/m² where at most 0.45 was allowed, and 55% of signs right where 80% were needed", "least_change_taken_as_resolved": "1.3 J/m²"}}}, "warnings": ["This face's ending names its highest atoms, or an ionic crystal's highest cation, which needn't make up its whole outer plane."], "work_of_adhesion_J_per_m2": 3.05, "work_to_part_J_per_m2": 3.05, "work_to_part_before_sides_relax_J_per_m2": 4.04, "work_to_part_by_PET_MAD_J_per_m2": 2.49, "given_back_as_sides_relax_J_per_m2": {"film": 0.63, "ceramic": 0.36}, "contact_angle_degrees": 95, "metal_surface_energy_J_per_m2": 3.37, "ceramic_surface_energy_mean_of_both_faces_J_per_m2": 3.21, "first_layer_above_highest_ceramic_atom_angstrom": 1.88, "first_layer_to_nearest_ceramic_atom": {"Mo–B": {"least_angstrom": 2.25, "mean_angstrom": 2.72, "film_atoms": 6, "film_atoms_near_the_least": 1, "near_means_within_angstrom": 0.35}, "Mo–Sc": {"least_angstrom": 2.3, "mean_angstrom": 2.74, "film_atoms": 6, "film_atoms_near_the_least": 1, "near_means_within_angstrom": 0.35}}, "in_the_top_angstrom_of_a_cell_of_the_bare_face": "1 Sc and 2 B", "area_angstrom2": 41.9, "film_principal_strains": [0.0006, -0.0013], "angle_as_laid_between_film_shortest_in_plane_bond_and_face_shortest_repeat_degrees": 15.8, "k_mesh": [5, 3, 1], "crystals": ["ScB₂ is indexed in P6/mmm, with a = 3.139 Å, c = 3.518 Å, as DFT relaxed it. It started from the Crystallography Open Database's entry 1510831, which PET-MAD relaxed first."], "structure_relaxed_by_PET_MAD": {"cell_angstrom": [[-3.136, 4.443, 0.0], [-6.294, -4.443, 0.0], [0.0, 0.0, 27.045]], "elements": ["B", "B", "B", "B", "Sc", "Sc", "B", "B", "B", "B", "Sc", "Sc", "B", "B", "B", "B", "Sc", "Sc", "B", "B", "B", "B", "Sc", "Sc", "B", "B", "B", "B", "Sc", "Sc", "B", "B", "B", "B", "Sc", "Sc", "Mo", "Mo", "Mo", "Mo", "Mo", "Mo", "Mo", "Mo", "Mo", "Mo", "Mo", "Mo", "Mo", "Mo", "Mo", "Mo", "Mo", "Mo", "Mo", "Mo", "Mo", "Mo", "Mo", "Mo"], "positions_angstrom": [[-1.115, 0.154, 5.5], [-5.83, 0.154, 5.5], [-3.365, 3.343, 5.5], [-4.944, -1.1, 5.5], [-3.581, 0.801, 5.827], [-5.16, -3.641, 5.827], [-2.361, 2.756, 6.68], [-3.94, -1.686, 6.68], [-1.33, 1.297, 6.68], [-6.045, 1.297, 6.68], [-6.332, -1.14, 7.423], [-1.617, -1.14, 7.423], [-6.547, -3.525, 8.109], [-4.968, 0.918, 8.109], [-8.65, -0.544, 8.108], [-3.935, -0.544, 8.108], [-2.625, 1.475, 8.812], [-4.204, -2.967, 8.812], [-7.612, -0.944, 9.542], [-2.893, -0.932, 9.56], [-6.575, -2.416, 9.531], [-4.987, 2.037, 9.563], [-5.263, -0.374, 10.236], [-3.697, 4.051, 10.261], [-3.955, 1.662, 10.981], [-5.527, -2.765, 10.907], [-2.904, 0.17, 10.991], [-7.602, 0.14, 10.935], [-1.63, 2.185, 11.839], [-6.349, 2.185, 11.775], [-6.568, -0.271, 12.423], [-1.888, -0.275, 12.501], [-5.584, -1.664, 12.292], [-4.02, 2.784, 12.538], [-4.226, 0.383, 12.936], [-5.778, -4.048, 12.84], [-9.002, -1.631, 14.865], [-10.636, 0.642, 14.824], [-11.969, -1.574, 14.688], [-13.469, -3.826, 14.819], [-10.487, -3.841, 15.269], [-15.259, -1.621, 14.555], [-7.346, -1.597, 17.05], [-8.907, 0.647, 17.022], [-10.497, -1.541, 17.086], [-12.104, -3.826, 17.121], [-12.021, 0.624, 17.138], [-13.654, -1.654, 17.064], [-8.917, -1.593, 19.322], [-10.485, 0.628, 19.322], [-12.061, -1.593, 19.322], [-13.636, -3.814, 19.322], [-10.493, -3.814, 19.322], [-15.204, -1.593, 19.322], [-7.346, -1.593, 21.545], [-8.914, 0.628, 21.545], [-10.489, -1.593, 21.545], [-12.064, -3.814, 21.545], [-12.057, 0.628, 21.545], [-13.632, -1.593, 21.545]]}, "structure_relaxed_by_DFT": {"cell_angstrom": [[-3.136, 4.443, 0.0], [-6.294, -4.443, 0.0], [0.0, 0.0, 27.045]], "elements": ["B", "B", "B", "B", "Sc", "Sc", "B", "B", "B", "B", "Sc", "Sc", "B", "B", "B", "B", "Sc", "Sc", "B", "B", "B", "B", "Sc", "Sc", "B", "B", "B", "B", "Sc", "Sc", "B", "B", "B", "B", "Sc", "Sc", "Mo", "Mo", "Mo", "Mo", "Mo", "Mo", "Mo", "Mo", "Mo", "Mo", "Mo", "Mo", "Mo", "Mo", "Mo", "Mo", "Mo", "Mo", "Mo", "Mo", "Mo", "Mo", "Mo", "Mo"], "positions_angstrom": [[-1.115, 0.154, 5.5], [-5.83, 0.154, 5.5], [-3.365, 3.343, 5.5], [-4.944, -1.1, 5.5], [-3.581, 0.801, 5.827], [-5.16, -3.641, 5.827], [-2.361, 2.756, 6.68], [-3.94, -1.686, 6.68], [-1.33, 1.297, 6.68], [-6.045, 1.297, 6.68], [-6.332, -1.14, 7.423], [-1.617, -1.14, 7.423], [-6.547, -3.525, 8.109], [-4.968, 0.918, 8.109], [-8.65, -0.544, 8.108], [-3.935, -0.544, 8.108], [-2.625, 1.475, 8.812], [-4.204, -2.967, 8.812], [-7.615, -0.944, 9.53], [-2.895, -0.936, 9.548], [-6.573, -2.417, 9.517], [-4.987, 2.029, 9.548], [-5.26, -0.375, 10.236], [-3.693, 4.055, 10.247], [-3.94, 1.659, 10.974], [-5.526, -2.772, 10.911], [-2.893, 0.17, 10.982], [-7.599, 0.154, 10.942], [-1.616, 2.191, 11.82], [-6.336, 2.192, 11.77], [-6.565, -0.245, 12.392], [-1.869, -0.275, 12.475], [-5.585, -1.673, 12.29], [-3.98, 2.782, 12.477], [-4.198, 0.392, 12.937], [-5.776, -4.052, 12.846], [-9.005, -1.635, 14.844], [-10.657, 0.669, 14.822], [-11.966, -1.59, 14.672], [-13.43, -3.835, 14.81], [-10.5, -3.867, 15.225], [-15.246, -1.637, 14.523], [-7.355, -1.571, 17.052], [-8.921, 0.663, 17.002], [-10.503, -1.548, 17.069], [-12.11, -3.808, 17.088], [-12.033, 0.629, 17.106], [-13.642, -1.631, 17.059], [-8.922, -1.58, 19.289], [-10.49, 0.641, 19.289], [-12.066, -1.58, 19.289], [-13.641, -3.801, 19.289], [-10.498, -3.801, 19.289], [-15.209, -1.58, 19.289], [-7.351, -1.58, 21.511], [-8.918, 0.641, 21.511], [-10.494, -1.58, 21.511], [-12.07, -3.801, 21.511], [-12.062, 0.641, 21.511], [-13.637, -1.58, 21.511]]}, "run_times": ["search of a film's placings with PET-MAD (60 atoms): 48 s on 16 vCPUs (AMD EPYC).", "r²SCAN+rVV10 relaxation of a slab, 5 runs (24 to 60 atoms): 28 to 101 s each on 16 vCPUs (AMD EPYC)."]}